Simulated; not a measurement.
{"formula": "Ba2PtH6", "space_group": "Cmce", "property": "orbital make-up of the electronic states", "method": {"name": "r²SCAN, with Löwdin's projections of the states", "program": "our DFT code", "known_error": "In our tests on 61 crystals, our DFT code and VASP agreed within 0.05 eV on a centre and 1 point on a share nine times in ten, but another choice of orbitals often changes a share by 10 to 60% of itself, and typically moves a centre by 0.1 eV, or by 0.3 for an early metal's d and 0.7 for a metal's p."}, "notes": ["Our DFT code projects the states on free atoms' orbitals, made orthogonal by Löwdin's method, and our own script averages over energy, so counts and shares are approximate.", "A shell's centre is the mean energy of the middle 80% of its filled states, over all its element's atoms, and its marks are the means around their 10% and 90% points. Its count includes its share of the bonds, so a formally empty shell has one too.", "Energies are from the valence-band top, and states are counted down to −12 eV, or −17 for Ba 5p. A shell may have gaps between its marks, so its centre is a mean and needn't be a level. Weight in a distant band can pull a mark far out, and the centre too.", "The shares of the highest filled and the lowest empty state are means over any states that are degenerate with them. Those within 0.3 eV can differ, since a flatter band nearby can outweigh that state.", "The rest of the states lies in shells that aren't named, such as most elements' outer s, or in no orbital, as between the atoms. Most metals' empty p shells aren't projected on, so their neighbours' counts and shares take in part of that weight.", "The empty d shell of Ba is projected on for the shares, and not for the counts.", "The d shell of Ba is wide enough to take in part of the neighbours' states, so its weight in the filled states can be too high.", "These states are calculated without spin–orbit coupling, which would split Ba 5p and Pt 5d.", "The remaining notes are on the crystal's structure and ground state.", "The gap in r²SCAN is typically 20 to 30% too narrow, by our tests."], "values": {"filled_shells": {"Ba 5p": {"electrons_per_atom": 6.0, "centre_eV": -12.03, "lower_mark_eV": -12.4, "upper_mark_eV": -11.5}, "Pt 5d": {"electrons_per_atom": 9.1, "centre_eV": -2.32, "lower_mark_eV": -5.6, "upper_mark_eV": -1.0}, "H 1s": {"electrons_per_atom": 1.4, "centre_eV": -2.46, "lower_mark_eV": -6.0, "upper_mark_eV": -0.9}}, "shares_within_0.3_eV_of_the_valence_band_top_percent": {"Pt 5d": 50, "H 1s": 29, "Ba 5d": 10, "the rest": 12}, "shares_within_0.3_eV_of_the_conduction_band_bottom_percent": {"Ba 5d": 56, "Pt 5d": 17, "H 1s": 13, "the rest": 14}, "shares_of_the_highest_filled_state_percent": {"Pt 5d": 48, "H 1s": 33, "Ba 5d": 8, "the rest": 10}, "shares_of_the_lowest_empty_state_percent": {"Ba 5d": 58, "Pt 5d": 17, "H 1s": 11, "the rest": 14}}, "structure": {"cell": {"a": 14.505, "b": 5.991, "c": 5.992}, "sites": [["Ba", "8d", 0.3584, 0, 0], ["Pt", "4a", 0, 0, 0], ["H", "8d", 0.114, 0, 0], ["H", "8e", 0.25, 0.2502, 0.25], ["H", "8f", 0, 0.1965, 0.1965]], "relaxed_in": "r²SCAN", "starting_structure": "a calculated one from the Materials Project"}, "ground_state": {"method": "r²SCAN", "program": "our DFT code", "energy_above_hull_meV_per_atom": 0, "magnetic_order": "none"}, "notes_on_the_results": {"notes": ["The highest energy at which Ba 5p holds most of the states is −11.71 eV, and the next band begins 4.85 eV above that."]}, "run_times": {"this_property": ["Our DFT code, r²SCAN single point with density of states, 2 runs (18 atoms, 5×5×5 k-mesh, 10×10×10 k-mesh for the density of states): 25 s each on 16 vCPUs (AMD EPYC).", "Of these, the runs added for the analysis of the shells (methods run: r²SCAN) used 6.7 vCPU-minutes.", "Of these, the runs added for the analysis of the band edges (methods run: r²SCAN) used 6.7 vCPU-minutes.", "A calculation may also rest on runs that weren't added for it."]}}